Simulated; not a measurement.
{"formula": "Cu5O2(SeO3)2Cl2", "space_group": "P2_1/c", "property": "effective masses", "method": {"name": "r²SCAN without spin–orbit coupling or phonons, as the bare bands' conductivity masses, averaged over each edge's carriers at 300 K", "program": "The DFT code and BoltzTraP2 26.3.1"}, "notes": ["A carrier's mass is the harmonic mean over directions.", "The distance to the next band is the least at one k-point, among the states within 0.1 eV of the edge.", "The moments are held in their order, which a real crystal may have lost at 300 K. Another order, even of nearly the same energy, can halve or double a heavy mass.", "Coordinates of k are in the reciprocal axes of the conventional cell.", "The remaining notes are on the crystal's structure and ground state.", "r²SCAN can choose the wrong magnetic order, or give one to a crystal that really has none."], "caution": "Some of these results are doubtful; see the notes after them.", "structure": {"cell": {"a": 5.46, "b": 8.142, "c": 11.06, "beta": 99.37}, "sites": [["Cu", "2a", 0, 0, 0], ["Cu", "4e", 0.4781, 0.0766, 0.8802], ["Cu", "4e", 0.4805, 0.2165, 0.6164], ["Se", "4e", 0.1388, 0.0891, 0.2866], ["Cl", "4e", 0.2799, 0.6556, 0.0241], ["O", "4e", 0.0748, 0.5636, 0.3404], ["O", "4e", 0.2877, 0.2345, 0.7514], ["O", "4e", 0.3271, 0.0992, 0.0264], ["O", "4e", 0.3543, 0.5591, 0.7619]], "relaxed_in": "r²SCAN", "starting_structure": "a measured one from the Crystallography Open Database"}, "values": {"electron_mass_mₑ": 11, "electron_masses_by_direction_mₑ": {"along b": 6.0, "at 7° from [101]": 15, "at 25° from a": 22}, "electron_density_of_states_mass_mₑ": 7.8, "effective_density_of_conduction_states_at_300_K_per_cm3": 5.5e+20, "conduction_bottom_at": "zone-boundary point k = (0.5, 0, 0)", "distance_to_the_next_conduction_band_of_its_spin_eV": 0.01, "hole_mass_mₑ": 15, "hole_masses_by_direction_mₑ": {"at 8° from a": 7.7, "at 8° from the normal to the ab plane": 24, "along b": 31}, "hole_density_of_states_mass_mₑ": 10, "effective_density_of_valence_states_at_300_K_per_cm3": 8e+20, "valence_top_at": "zone-boundary point k = (0, 0, 0.5)", "distance_to_the_next_valence_band_of_its_spin_eV": 0.08}, "ground_state": {"method": "r²SCAN", "program": "dft", "energy_above_hull_meV_per_atom": 0, "magnetic_order": "antiferromagnetic"}, "notes_on_the_results": {"notes": ["The gap of these bands, 1.09 eV, is well under HSE06's, 3.30, but HSE06 can overstate the gaps of such compounds, so either may be the nearer.", "The remaining notes are on the crystal's structure and ground state.", "Without a U, the gap in r²SCAN of a compound with moments on an open d shell can be several times too narrow."], "on_the_method": {"known_error": "We have no test on magnets or on bands as narrow as its electrons' and holes', whose masses depend strongly on the functional, and whose real carriers often hop as small polarons."}}, "run_times": {"this_property": ["r²SCAN single point with band energies, 8 runs (34 atoms, 90 k-points, spin-polarised): from 57 s (bands at 1 k-point) to 2.6 min (bands at 160 k-points) on 16 vCPUs (AMD EPYC), summing to 16 min.", "BoltzTraP2, band interpolation and Boltzmann transport (34 atoms, 20 bands, 320 irreducible k-points): 6 s on 4 vCPUs (AMD EPYC).", "Together these used 4.3 vCPU-hours."]}}